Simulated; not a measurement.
{"formula": "BaZrGe2O7", "space_group": "C2", "property": "piezoelectric response", "method": {"name": "r²SCAN, from the Berry phases and stresses of strained cells, the Born charges and the vibrations at Γ, at 0 K", "program": "dft", "known_error": "In our tests of r²SCAN on three crystals like wurtzite, d₃₃ was 2 to 20% from the measured one, and a soft crystal's coefficients, or those whose electrons' and atoms' parts largely cancel, can be much further off."}, "notes": ["The coefficients are the independent ones of one domain, in Voigt's notation, with x along a and y in the plane of a and b. e is for a held strain, and d for a free crystal. Both change sign in the inverted crystal.", "The remaining notes are on the crystal's structure and ground state.", "The gap in r²SCAN is typically 20 to 30% too narrow, by our tests."], "caution": "Some of these results are doubtful; see the notes after them.", "structure": {"cell": {"a": 7.39, "b": 8.972, "c": 4.878, "beta": 98.95}, "sites": [["Ba", "2a", 0, 0, 0], ["Zr", "2a", 0, 0.587, 0], ["Ge", "4c", 0.2139, 0.2656, 0.433], ["O", "2b", 0, 0.1872, 0.5], ["O", "4c", 0.1349, 0.7664, 0.2594], ["O", "4c", 0.1669, 0.4296, 0.2391], ["O", "4c", 0.2057, 0.628, 0.7733]], "relaxed_in": "r²SCAN", "starting_structure": "a calculated one from the Alexandria database"}, "values": {"largest_longitudinal_e_C_per_m2": 0.4, "largest_longitudinal_d_pC_per_N": 4.9, "largest_shear_d_pC_per_N": 14.1, "size_of_hydrostatic_d_pC_per_N": 3.3, "largest_longitudinal_g_mV_m_per_N": 36.0, "largest_thickness_coupling_k2_percent": 1.1, "largest_shear_thickness_coupling_k2_percent": 4.6, "largest_clamped_film_e31f_C_per_m2": 0.81, "largest_harvesting_figure_GPa": 4.3, "e_C_per_m2": {"e14": 0.03, "e16": 0.48, "e21": -0.19, "e22": -0.37, "e23": -0.37, "e25": 0.0, "e34": -0.16, "e36": -0.28}, "d_pC_per_N": {"d14": -2.6, "d16": 12.7, "d21": 0.3, "d22": -2.8, "d23": -0.8, "d25": 1.6, "d34": -0.5, "d36": -6.4}, "elastic_constants_GPa": {"C11": 239, "C12": 65.6, "C13": 87.8, "C22": 133, "C23": 103, "C33": 178, "C44": 77.7, "C55": 72.3, "C66": 41.8, "C15": -1.3, "C25": 37.2, "C35": 18.5, "C46": 18.1}}, "ground_state": {"method": "r²SCAN", "program": "dft", "energy_above_hull_meV_per_atom": 49, "magnetic_order": "none"}, "notes_on_the_results": {"notes": ["The longitudinal e is largest in size along (x, y, z) = (0.09, 0.83, 0.55), at −0.40 C/m². Of that, −0.02 comes from the electrons with the atoms held, and −0.38 from the atoms' shifts, to which the vibration at 111 cm⁻¹ (40% Ba, 34% O and 16% Ge, by kinetic energy) gives −0.36.", "A plate's most nearly longitudinal thickness vibration has a coupling k² of up to 1.1%, with the plate's normal along b. Along it, the static permittivity with the cell held is 10.4, and the stiffness against stretching is 133 GPa. A shear thickness vibration's k² is up to 4.6%, with the normal along (x, y, z) = (−0.98, 0.00, 0.22). Its motion is along (x, y, z) = (0.00, 1.00, 0.00), with an e of 0.51 C/m² in size and a stiffness at zero field of 35.8 GPa. The static permittivity along that normal is 16.6.", "In a film that its substrate holds in the plane, the transverse coefficient e₃₁,f, which is the charge on its faces for a stretch in the plane, is up to 0.81 C/m² in size, with the film's normal along (x, y, z) = (−0.80, 0.37, 0.46). With that normal, e₃₁,f is −0.81 C/m² for a stretch along (x, y, z) = (0.57, 0.70, 0.43), against −0.18 for one across that. Of the −0.81, −0.12 comes from the electrons with the atoms held, and −0.69 from the atoms' shifts, to which the vibration at 47 cm⁻¹ (53% Ba, 27% O and 14% Zr, by kinetic energy) gives −0.57. The harvesting figure e₃₁,f²/ε is up to 4.3 GPa, with the normal along (x, y, z) = (−0.80, 0.44, 0.40), where e₃₁,f is 0.80 C/m² in size and the film's relative permittivity is 16.6.", "In size, the largest longitudinal d is 4.9 pC/N, along (x, y, z) = (−0.83, 0.53, 0.20). The largest voltage coefficient g of a plate with electrodes on its faces, which is d over the free crystal's permittivity, both along its normal, is 36.0 mV m/N, along (x, y, z) = (0.82, 0.57, −0.10). The largest shear coefficient of any cut is 14.1 pC/N in size, with the field along (x, y, z) = (−0.96, 0.00, 0.30), and the shear in a plane that contains the field. The hydrostatic coefficient, which is the polarisation that an equal pressure on all sides gives, is 3.3 pC/N in size. For a field along the polar axis, in whichever sense gives the larger result, the least of the three principal strain coefficients is −0.7 pC/N. That is no further from zero than its error of 0.8 pC/N, so its sign isn't settled."]}, "run_times": {"this_property": ["r²SCAN DFPT Γ-point phonons, permittivity and Born charges with their ground state (11 atoms, 64 k-points, further k-points of its own for the field's response): 62 s on 16 vCPUs (Intel Xeon).", "r²SCAN single point with Berry-phase polarisation, 9 runs (11 atoms, 5×5×5 k-mesh): 16 to 39 s each on 4 vCPUs (Intel Xeon), summing to 4.3 min.", "Together these used 34 vCPU-minutes."]}}